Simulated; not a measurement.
{"material": "amorphous Ge₂₈Si₂₁Ga₂₀Te₃₁", "family": "selector and phase-change alloys", "design": {"base": "Ge", "second": "Si", "second_percent": 21, "third": "Te", "third_percent": 31, "fourth": "Ga", "fourth_percent": 20}, "nominal_atomic_percent": {"Ga": 20.0, "Ge": 28.0, "Si": 21.0, "Te": 31.0}, "method": "One cell of this glass, which learned potentials quenched from the melt and DFT then relaxed. One cell's values scatter about the glass's. The melts were cooled under a load, which was chosen to bring six trial glasses near their measured densities. So fast a quench leaves more disorder than a real glass has, and the composition may really crystallise or unmix. The cells were relaxed in r²SCAN+rVV10 at one k-point, without spin, first by VASP and then more tightly by our DFT code, which moved this cell's atoms by up to 0.03 Å. The density, the neighbours, the spectrum and HSE06's levels are our DFT code's, of the cells as it left them. The moduli, the formation energy and any dielectric constant are VASP's, of the cells as VASP had left them. A cell counts as relaxed if no force is over 0.15 eV/Å. A learned potential proposes how the ions follow a strain or a field, and directions in which it slides are pinned. That can leave one cell's modulus a fifth too high. The moduli are Voigt's averages, an upper bound. Neighbours are counted within 0.4 Å of the sum of their covalent radii but not across four-membered rings, and their means are over the atoms. The mean bond length averages each kind of bond's median. The formation energy is from the elements' crystals and molecules, whose runs had their own cutoff and k-meshes, with no correction. The electrons' responses are plain r²SCAN's. The spectrum is our DFT code's, of independent electrons on a 2×2×2 mesh, with the empty bands raised by HSE06's shift. Tauc's line is fitted where α is 100,000 to 400,000 per cm. The index is at 1550 nm, from that spectrum alone. The index leaves out the defects' absorption, below the Tauc gap or under 0.25 eV in r²SCAN. From that cut up to the foot of the range of Tauc's fit, or to 0.2 eV above the cut if that is higher, ε₂ is capped by a curve of Tauc's form, (1 − cut/E)², which is scaled to meet the spectrum there, so that ε₂ falls to zero with no step. That shape is a choice. The cut, and the share of ε₂ that the cap keeps, are the whole glass's. A nearly gapless cell's index can be a fifth from the others'. In plain r²SCAN this cell's gap is 0.28 eV at Γ, but 0.11 eV on the spectrum's mesh, so a gap at Γ overstates its band gap.", "check_against_measurements": {"summary": "Against measurements on chalcogenide films and glasses, this method's mean error, and its root-mean-square error in a change, were: density 3% low and 4% (32 cases, and 1 with no value); Young's modulus 14% low and 20% (32 cases); index 7% high and 11% (18 cases); dielectric constant κ 4% high and 24% (8 cases, and 2 with no value); Tauc gap 22% low and 29% (27 cases). Over amorphous materials of all sorts, they were 1% high and 2% for 50 bond lengths, and 1% high and 13% for 53 coordination numbers. Between like materials the Tauc gap did no better than predicting no change. There were too few cases to judge dielectric constant κ. No formation energy or thermal conductivity was compared. The check didn't have the cap on the spectrum, or our DFT code's relaxation, spectra and levels, so the errors with those are untested.", "properties": {"density": {"bar": "met", "least_change_taken_as_resolved": "10%"}, "Young's modulus": {"bar": "missed, with an error in a change of 20%, against a bar of 13% and 44% for predicting no change", "least_change_taken_as_resolved": "22%"}, "refractive index": {"bar": "missed, with an error in a change of 11%, against a bar of 3.5% and 22% for predicting no change", "least_change_taken_as_resolved": "13%"}, "mean bond length": {"bar": "missed, with an error in a change of 2.7% among films, against a bar of 2% and 22% for predicting no change", "least_change_taken_as_resolved": "4%"}, "mean coordination number": {"bar": "missed, with an error in a change of 13% (15% among films), against a bar of 10% and 69% for predicting no change", "least_change_taken_as_resolved": "17%"}}, "failed": {"Tauc gap, between like materials": "an error in a change of 29%, against a bar of 9% and 24% for predicting no change"}}, "atoms_in_the_cell": {"Ga": 20, "Ge": 28, "Si": 21, "Te": 31}, "density_g_per_cm3": 5.005, "youngs_modulus_gpa": null, "mean_coordination": 3.62, "mean_bond_length_angstrom": 2.559, "formation_energy_ev_per_atom": 0.015, "refractive_index": 4.43, "tauc_gap_ev": 0.442, "bulk_modulus_gpa": null, "shear_modulus_gpa": null, "hse06_gap_between_levels_at_gamma_ev": 0.425, "failures": ["It gave no response to a field. As VASP had left it, its gap in r²SCAN is under 0.25 eV, which is too narrow for a finite field."], "structure_from_the_learned_potential": {"cubic_cell_side_angstrom": 13.841, "positions_angstrom": {"Ga": [[12.113, 9.406, 0.91], [13.825, 5.444, 7.961], [1.049, 7.274, 2.064], [9.193, 6.513, 6.923], [7.576, 1.724, 3.65], [6.724, 4.28, 5.842], [10.352, 12.388, 5.885], [9.288, 9.754, 3.5], [10.9, 2.222, 3.473], [0.454, 9.311, 11.975], [7.345, 11.802, 1.491], [8.87, 10.388, 8.818], [3.574, 12.331, 11.161], [5.846, 2.755, 12.724], [0.305, 2.835, 13.469], [4.703, 1.524, 0.624], [12.609, 12.153, 9.692], [6.428, 13.13, 8.961], [12.214, 1.982, 6.992], [2.341, 2.525, 8.556]], "Ge": [[7.003, 5.928, 10.983], [3.96, 6.318, 13.315], [7.801, 0.933, 7.663], [12.69, 9.16, 4.632], [2.265, 1.386, 13.822], [8.701, 7.665, 0.182], [8.03, 11.184, 12.846], [9.586, 3.917, 0.339], [10.082, 8.703, 7.566], [13.78, 1.977, 8.95], [3.98, 9.905, 11.379], [0.507, 9.273, 6.399], [9.604, 5.638, 4.559], [3.287, 6.471, 9.522], [13.682, 7.845, 8.268], [5.057, 4.313, 2.119], [13.301, 6.817, 3.978], [6.764, 9.187, 0.424], [12.526, 6.243, 12.941], [9.798, 2.484, 7.196], [5.664, 7.145, 9.315], [2.039, 11.388, 2.197], [13.668, 0.28, 10.7], [12.262, 10.089, 10.861], [8.85, 7.519, 11.599], [8.999, 3.277, 4.993], [4.272, 8.807, 13.72], [2.569, 5.322, 11.552]], "Si": [[0.256, 4.709, 11.933], [5.161, 1.839, 3.118], [11.18, 6.444, 2.884], [10.25, 8.301, 1.882], [8.034, 9.677, 10.943], [11.667, 8.332, 9.385], [11.544, 5.064, 1.051], [3.406, 0.449, 3.882], [10.586, 9.957, 5.55], [2.341, 12.983, 6.718], [11.041, 6.733, 11.027], [10.964, 4.56, 10.196], [5.905, 9.428, 9.997], [10.245, 3.147, 11.974], [6.034, 5.124, 13.043], [13.225, 4.104, 9.856], [1.762, 13.533, 12.163], [7.837, 5.538, 0.628], [13.815, 7.985, 0.014], [7.639, 4.06, 9.628], [9.511, 4.523, 8.373]], "Te": [[2.6, 5.05, 7.448], [4.961, 12.801, 1.262], [7.823, 13.381, 5.326], [3.498, 2.889, 11.082], [12.161, 0.273, 4.937], [8.067, 2.023, 11.158], [13.13, 3.366, 2.06], [6.331, 10.75, 7.794], [9.723, 12.193, 2.374], [6.106, 13.021, 11.58], [7.275, 5.936, 3.074], [3.666, 11.922, 4.848], [9.161, 1.497, 1.409], [6.643, 9.747, 3.079], [1.388, 0.476, 2.337], [11.984, 1.242, 12.58], [2.502, 5.055, 1.289], [1.994, 1.477, 5.829], [12.629, 4.419, 5.867], [10.171, 12.733, 8.629], [3.707, 13.668, 8.767], [13.162, 11.016, 2.812], [5.927, 2.94, 8.073], [2.889, 8.634, 5.851], [4.339, 3.864, 4.622], [0.16, 11.823, 7.286], [0.913, 11.523, 13.433], [6.48, 6.86, 6.779], [10.92, 11.03, 12.961], [1.989, 8.813, 9.791], [3.192, 8.783, 2.46]]}}, "structure_relaxed_by_dft": {"cubic_cell_side_angstrom": 13.83, "positions_angstrom": {"Ga": [[12.083, 9.378, 0.84], [13.728, 5.488, 7.902], [1.076, 7.36, 2.018], [9.29, 6.486, 7.094], [7.597, 1.723, 3.627], [6.704, 4.289, 5.894], [10.321, 12.355, 5.909], [9.251, 9.669, 3.527], [10.947, 2.284, 3.515], [0.649, 9.346, 11.94], [7.228, 11.772, 1.686], [8.85, 10.375, 8.912], [3.456, 12.32, 11.05], [5.805, 2.747, 12.755], [0.322, 2.847, 13.436], [4.684, 1.485, 0.698], [12.568, 12.194, 9.706], [6.4, 13.038, 8.958], [12.101, 1.892, 6.987], [2.288, 2.619, 8.483]], "Ge": [[7.064, 5.899, 10.966], [3.968, 6.321, 13.266], [7.749, 0.887, 7.637], [12.628, 9.263, 4.488], [2.281, 1.412, 13.785], [8.692, 7.654, 0.188], [7.917, 11.241, 12.914], [9.643, 3.92, 0.387], [10.09, 8.721, 7.644], [13.724, 2.003, 8.888], [3.934, 9.914, 11.392], [0.471, 9.322, 6.257], [10.155, 5.474, 4.933], [3.261, 6.432, 9.457], [13.636, 7.887, 8.115], [5.144, 4.448, 2.066], [13.404, 6.952, 3.981], [6.773, 9.203, 0.458], [12.547, 6.257, 12.965], [9.704, 2.398, 7.186], [5.653, 7.073, 9.33], [1.952, 11.525, 2.08], [13.645, 0.333, 10.658], [12.376, 10.09, 10.825], [8.872, 7.531, 11.597], [8.898, 3.329, 5.016], [4.329, 8.784, 13.71], [2.571, 5.308, 11.514]], "Si": [[0.262, 4.707, 11.916], [5.175, 1.848, 3.135], [11.268, 6.439, 2.952], [10.259, 8.233, 1.903], [7.976, 9.687, 11.029], [11.728, 8.319, 9.416], [11.611, 5.06, 1.117], [3.465, 0.383, 3.845], [10.55, 9.924, 5.576], [2.286, 12.954, 6.68], [11.06, 6.721, 11.067], [10.958, 4.537, 10.248], [5.861, 9.367, 10.026], [10.295, 3.109, 12.025], [6.03, 5.122, 12.994], [13.212, 4.132, 9.818], [1.737, 13.575, 12.105], [7.848, 5.521, 0.597], [0.035, 8.02, 13.815], [7.65, 3.983, 9.663], [9.533, 4.433, 8.421]], "Te": [[2.522, 5.13, 7.314], [4.78, 12.676, 1.302], [7.786, 13.351, 5.282], [3.49, 2.861, 11.046], [12.154, 0.207, 4.947], [8.092, 1.98, 11.242], [13.25, 3.373, 2.055], [6.302, 10.651, 7.795], [9.729, 12.077, 2.343], [5.947, 13.045, 11.556], [7.23, 5.877, 3.002], [3.597, 11.832, 4.832], [9.171, 1.506, 1.419], [6.621, 9.619, 3.171], [1.372, 0.54, 2.353], [12.004, 1.221, 12.627], [2.519, 5.142, 1.317], [2.036, 1.482, 5.801], [12.572, 4.316, 5.794], [10.121, 12.737, 8.655], [3.686, 13.577, 8.694], [12.998, 11.173, 2.682], [5.894, 2.906, 8.102], [2.91, 8.689, 5.908], [4.346, 3.854, 4.585], [0.158, 11.809, 7.361], [0.753, 11.643, 13.382], [6.562, 6.863, 6.801], [10.838, 10.894, 12.807], [2.084, 8.834, 9.535], [3.198, 8.874, 2.324]]}}, "structure_as_vasp_had_left_it": {"cubic_cell_side_angstrom": 13.844, "positions_angstrom": {"Ga": [[12.102, 9.388, 0.847], [13.743, 5.496, 7.919], [1.077, 7.364, 2.023], [9.298, 6.491, 7.098], [7.605, 1.725, 3.631], [6.721, 4.302, 5.881], [10.334, 12.369, 5.912], [9.264, 9.679, 3.533], [10.956, 2.273, 3.513], [0.644, 9.359, 11.947], [7.249, 11.788, 1.689], [8.86, 10.384, 8.917], [3.458, 12.336, 11.054], [5.811, 2.744, 12.764], [0.323, 2.848, 13.453], [4.69, 1.484, 0.693], [12.57, 12.21, 9.721], [6.405, 13.057, 8.965], [12.112, 1.894, 6.995], [2.296, 2.616, 8.493]], "Ge": [[7.067, 5.903, 10.977], [3.967, 6.327, 13.282], [7.754, 0.89, 7.637], [12.643, 9.263, 4.496], [2.284, 1.412, 13.794], [8.702, 7.656, 0.192], [7.938, 11.257, 12.925], [9.648, 3.921, 0.387], [10.102, 8.725, 7.652], [13.741, 2.004, 8.895], [3.943, 9.929, 11.411], [0.472, 9.333, 6.269], [10.181, 5.478, 4.941], [3.265, 6.44, 9.465], [13.649, 7.9, 8.135], [5.131, 4.447, 2.054], [13.421, 6.946, 3.986], [6.785, 9.211, 0.463], [12.558, 6.26, 12.982], [9.713, 2.4, 7.189], [5.659, 7.085, 9.34], [1.976, 11.531, 2.093], [13.653, 0.335, 10.67], [12.377, 10.107, 10.846], [8.879, 7.535, 11.609], [8.923, 3.331, 5.009], [4.334, 8.793, 13.735], [2.569, 5.317, 11.523]], "Si": [[0.26, 4.71, 11.925], [5.174, 1.855, 3.142], [11.28, 6.441, 2.955], [10.272, 8.235, 1.907], [7.985, 9.695, 11.041], [11.735, 8.329, 9.437], [11.62, 5.061, 1.122], [3.463, 0.396, 3.851], [10.568, 9.933, 5.587], [2.283, 12.975, 6.683], [11.07, 6.724, 11.078], [10.968, 4.541, 10.257], [5.87, 9.382, 10.039], [10.301, 3.114, 12.032], [6.033, 5.124, 13.009], [13.22, 4.132, 9.833], [1.73, 13.587, 12.116], [7.849, 5.521, 0.597], [0.039, 8.026, 13.825], [7.655, 3.985, 9.666], [9.543, 4.435, 8.432]], "Te": [[2.526, 5.135, 7.319], [4.794, 12.686, 1.3], [7.796, 13.358, 5.281], [3.492, 2.866, 11.058], [12.176, 0.205, 4.952], [8.101, 1.981, 11.246], [13.255, 3.369, 2.064], [6.305, 10.664, 7.804], [9.755, 12.092, 2.35], [5.951, 13.069, 11.565], [7.221, 5.888, 2.998], [3.608, 11.856, 4.838], [9.175, 1.501, 1.414], [6.63, 9.637, 3.182], [1.373, 0.534, 2.352], [12.005, 1.224, 12.639], [2.497, 5.132, 1.305], [2.031, 1.491, 5.803], [12.595, 4.32, 5.803], [10.124, 12.755, 8.659], [3.687, 13.603, 8.694], [13.026, 11.18, 2.696], [5.898, 2.916, 8.1], [2.915, 8.701, 5.915], [4.343, 3.863, 4.589], [0.158, 11.824, 7.371], [0.768, 11.648, 13.4], [6.568, 6.879, 6.805], [10.851, 10.927, 12.84], [2.092, 8.85, 9.545], [3.209, 8.869, 2.347]]}}, "notes_on_the_results": {"why_null": "Values of youngs_modulus_gpa, bulk_modulus_gpa and shear_modulus_gpa that aren't known to be sound are left out."}, "run_times": ["melt and quench on a learned NEP in LAMMPS, and an anneal on PET-MAD-S 1.6, 6 runs (100 atoms): 1,034 to 1,267 s each on 4 vCPUs (AMD EPYC).", "r²SCAN+rVV10 relaxation in our DFT code, 6 runs (100 atoms): 60 to 188 s each on 8 vCPUs (AMD EPYC).", "r²SCAN optical spectrum and HSE06 levels in our DFT code, 6 runs (100 atoms): 101 to 160 s each on 16 vCPUs (AMD EPYC, Intel Xeon)."]}